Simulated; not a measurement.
{"formula": "AcCrAsO6", "space_group": "C2", "property": "magnetic ground state among collinear orders", "method": {"name": "r²SCAN+U (U = 1 eV on Cr)", "program": "dft", "known_error": "On oxides and halides with a U in our tests, it told rightly whether a magnet has a net moment or is an antiferromagnet in 158 of 184, missed measured ordered moments by 0.3 μB on average, and gave an order to 10 of 11 that really have none."}, "notes": ["The moments are spins alone, and a site's is that within a sphere whose radius is about 0.4 of its atom's shortest bond.", "A label such as O3 counts that element's sites, in the structure's order.", "The values with spin–orbit coupling rest on a further run, with no atom moved and the spins started along c. All the others leave it out.", "In our tests on oxides, the gap in r²SCAN with a U missed measured ones by 0.5 eV on average, and was about as often too wide as too narrow.", "With a U, an order of the d orbitals can distort a crystal far more than it really does."], "caution": "Some of these results are doubtful; see the notes after them.", "values": {"magnetic_order": "antiferromagnetic", "kind_of_order_is_decided_in_this_method": true, "net_moment_μB_per_formula_unit": 0.0, "site_moments_μB": {"Cr": [1.68, -1.68], "O3": [0.06, -0.06]}, "with_spin_orbit": {"sizes_of_spin_moments_μB": {"Cr": 1.68}}, "without_it_on_the_same_k_points": {"sizes_of_spin_moments_μB": {"Cr": 1.68}}, "list_of_orders": [{"order": "the ground state's order (spins opposed in half of the Cr–Cr pairs at 4.97 Å and half at 5.36 Å)", "energy_meV_per_magnetic_atom": -2.6}, {"order": "spins opposed in half of the Cr–Cr pairs at 4.97 Å and all at 5.36 Å", "energy_meV_per_magnetic_atom": -2.4}, {"order": "spins opposed in half of the Cr–Cr pairs at 4.97 Å and none at 5.36 Å", "energy_meV_per_magnetic_atom": -2.3}, {"order": "spins opposed in all of the Cr–Cr pairs at 4.97 Å and all at 5.36 Å", "energy_meV_per_magnetic_atom": -1.0}, {"order": "parallel spins", "energy_meV_per_magnetic_atom": 0}]}, "structure": {"cell": {"a": 5.066, "b": 8.555, "c": 5.362, "beta": 91.54}, "sites": [["Cr", "2a", 0, 0, 0], ["Ac", "2b", 0, 0.3297, 0.5], ["As", "2a", 0, 0.6579, 0], ["O", "4c", 0.1145, 0.8189, 0.1951], ["O", "4c", 0.1846, 0.5205, 0.1966], ["O", "4c", 0.2045, 0.1298, 0.1995]], "relaxed_in": "r²SCAN+U (U = 1 eV on Cr)", "starting_structure": "a calculated one from the Alexandria database"}, "ground_state": {"method": "r²SCAN+U", "program": "dft", "energy_above_hull_meV_per_atom": 88}, "notes_on_the_results": {"notes": ["By their coarse meshes of k-points, the list's energies can be several meV off.", "The crystal's relaxation began in space group P312 with 9 atoms in the primitive cell, and didn't keep that symmetry.", "Spins are opposed in half of the Cr–Cr pairs at 4.97 Å and in all at 5.07 Å.", "This is the lowest state found from eight collinear starts. The list's distances and energies, per Cr, are from rougher runs with fewer k-points, on the structure relaxed from parallel spins. With the full k-points, and relaxed only where that promised a gain, this state lies 2.6 meV per Cr below parallel spins. Relaxing this order promised next to no gain, so its structure is the one to which the parallel start relaxed. The list leaves out further states, from −0.3 up.", "The electrons with a U may settle in several states, and this is the lowest that a search found in this cell. The orbitals with a U have less symmetry than the starting structure, and the atoms were free to follow. A run that starts from free atoms' orbitals, with high parallel spins, ends instead in a metal. That lies 17 meV per atom above the lowest state that a search of the orbitals finds, with both on a starting guess that a learned potential had relaxed and DFT hadn't."]}}